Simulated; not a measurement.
{"formula": "Ca2PdAuN", "space_group": "P4/mmm", "property": "plasma frequency and Fermi velocity", "method": {"name": "r²SCAN", "program": "The DFT code and BoltzTraP2 26.3.1", "known_error": "In our tests on 28 metals, its plasma frequencies missed the measured ones by 13% in the median and were mostly too high, most of all in the magnets Fe and FeSn, at 1.7 and 2.6 times the measured."}, "notes": ["BoltzTraP2 interpolated the bands from 12800 irreducible k-points. The sums over the Fermi surface are at 300 K, without spin–orbit coupling. The plasma frequency is Drude's, unscreened. All electrons are taken to have one mean free path λ, which isn't calculated. Correlations that make electrons heavier are left out.", "These are the figures of the magnetic order that is given, and can change much with that order."], "caution": "The crystal's structure or ground state is in some doubt; see the notes after the results.", "values": {"plasma_frequency_eV": 3.09, "rms_fermi_velocity_1e5_m_per_s": 4.58, "resistivity_times_mean_free_path_1e-16_ohm_m2": 26.3, "lowest_plasma_frequency_eV": 2.16, "highest_plasma_frequency_eV": 4.4, "resistivity_times_mean_free_path_along_best_axis_1e-16_ohm_m2": 13.7, "resistivity_times_mean_free_path_along_worst_axis_1e-16_ohm_m2": 48.9}, "structure": {"cell": {"a": 4.889, "c": 3.982}, "sites": [["Ca", "2e", 0, 0.5, 0.5], ["Pd", "1a", 0, 0, 0], ["Au", "1c", 0.5, 0.5, 0], ["N", "1b", 0, 0, 0.5]], "relaxed_in": "r²SCAN", "starting_structure": "a calculated one from the Alexandria database"}, "ground_state": {"method": "r²SCAN", "program": "dft", "energy_above_hull_meV_per_atom": 61, "magnetic_order": "antiferromagnetic"}, "notes_on_the_results": {"notes": ["The plasma frequency is 2.16 eV in the ab plane and 4.40 along c, with a root mean square of 3.09. On their own k-mesh, these sums have 0.33 states per eV and atom at the Fermi level.", "The resistivity times λ is 48.9 × 10⁻¹⁶ Ω m² in the ab plane and 13.7 along c, with a harmonic mean of 26.3.", "The remaining notes are on the crystal's structure and ground state.", "Only some starts reach its moments, and DFT often gives such a metal moments that the real one lacks, so this one's may not be real."]}, "run_times": {"this_property": ["r²SCAN single point with band energies, 42 runs (10 atoms, 448 k-points, spin-polarised): from 17 s (bands at 360 k-points) to 48 s (bands at 640 k-points) on 16 vCPUs, summing to 22 min.", "BoltzTraP2, band interpolation and Boltzmann transport, 5 runs (10 atoms): from 9 s (12 bands, 120 irreducible k-points) to 38 s (14 bands, 1,760 irreducible k-points) on 4 vCPUs (AMD EPYC), summing to 84 s.", "BoltzTraP2, band interpolation and Boltzmann transport, 2 runs (10 atoms, 14 bands): 2.9 min (4,725 irreducible k-points) and 13 min (12,800 irreducible k-points) on 32 vCPUs (AMD EPYC).", "Together these used 15 vCPU-hours."]}}